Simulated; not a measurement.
{"formula": "Tm2S3", "space_group": "Ia-3", "property": "relaxed structure and ground state", "method": {"name": "HSEsol", "program": "our DFT code", "in_general": "The crystal is relaxed with density functional theory in our DFT code, a plane-wave PAW code, using HSEsol, a hybrid of PBEsol with a quarter of exact exchange at short range, with spin. DFT starts from a learned potential's guess (PET-MAD or PET-OMat) where that lies near the starting structure, and from the starting structure too where the guess goes far. A few collinear magnetic orders are tried wherever a moment survives, and the relaxation keeps the starting symmetry unless such an order lowers it. All this is at 0 K, for perfectly ordered crystals, without zero-point energy, spin–orbit coupling, a Hubbard U or long-range dispersion forces. Here r²SCAN relaxes each crystal first and searches its magnetic orders. HSEsol then relaxes it again on a coarser k-mesh, and its energy is corrected to the usual mesh by the change that r²SCAN shows between the two. In HSE06, where we tested it, that leaves an error of about 2 meV per atom in an insulator, and up to 20 in a metal. Where both functionals give a crystal no moments and a gap of over 0.15 eV, and r²SCAN shows that the coarser mesh displaces its structure, that is corrected in the same way.", "caveats": ["Tm's empty 4f level may really lie below the conduction band, and narrow the gap.", "Holding 4f in the core can leave false steps in formation energy against La and Lu, which keep it in the valence. We haven't measured them in HSEsol. A frozen 4f shell overstates the lanthanides' contraction. In our r²SCAN tests against measured cells, insulators' volumes were typically 2% too large with Pr or Nd and 1 to 2% too small with Dy to Tm, against 0.5% too large with Y, La or Lu.", "HSEsol keeps HSE06's screening length, which HSE06's authors chose partly by its agreement with 13 solids' measured band gaps, and this crystal may have been among them.", "Our PAW files hold the 4f electrons of Tm in the core, as those of a trivalent ion, so its 4f moments and levels are left out unless a method treats that shell by name."]}, "notes": ["Tm is calculated as trivalent, with its 4f electrons held in the core, so their moment and levels are left out. Its PAW file is pslibrary's, regenerated by Quantum ESPRESSO 7.5's atomic code with an added f projector that was set by agreement with VASP."], "structure": {"cell": {"a": 12.382}, "sites": [["Tm", "8a", 0, 0, 0], ["Tm", "24d", 0.2985, 0, 0.25], ["S", "48e", 0.0891, 0.1436, 0.6334]], "relaxed_in": "HSEsol", "starting_structure": "a measured one from the Crystallography Open Database", "before_relaxation": {"space_group": "Ia-3", "cell": {"a": 12.489}, "sites": [["Tm", "8a", 0, 0, 0], ["Tm", "24d", 0.2978, 0, 0.25], ["S", "48e", 0.0891, 0.1438, 0.6334]]}}, "values": {"volume_Å3_per_atom": 23.73, "density_g_per_cm3": 6.08, "formation_energy_eV_per_atom": -2.345, "band_gap_eV": 3.03, "least_direct_gap_eV": 3.03, "magnetic_order_without_4f_moments": "none"}, "measured": ["Measured at an unlisted temperature: a = 12.489 Å (Zhurnal Neorganicheskoi Khimii 35, 869, 1990; COD 1537163). The relaxed volume is 2.5% smaller. In the measured cell, the relaxed fractional coordinates put every atom within 0.01 Å of its measured place."], "notes_on_the_results": {"notes": ["Relaxed Tm₂S₃: space group Ia-3, 40 atoms in the primitive cell, 23.73 Å³ per atom, 6.08 g/cm³", "Neighbours: Tm1 has 6 S at 2.67 Å [TmS₆ octahedron, angles 83 to 97°]. Tm2 has 6 S (2 at 2.67, 2 at 2.68 and 2 at 2.69 Å). S has 4 Tm (2 at 2.67, 1 at 2.68 and 1 at 2.69 Å). The shortest Tm–Tm distance is 3.98 Å.", "Formation energy: −2.345 eV per atom, from hcp Tm (space group P6_3/mmc, with weak ferromagnetic 5d moments in HSEsol) and orthorhombic S₈ (space group Fddd).", "Holding 4f in the core can leave false steps in formation energy against La and Lu, which keep it in the valence. We haven't measured them in HSEsol. A frozen 4f shell overstates the lanthanides' contraction. In our r²SCAN tests against measured cells, insulators' volumes were typically 2% too large with Pr or Nd and 1 to 2% too small with Dy to Tm, against 0.5% too large with Y, La or Lu. Tm's empty 4f level may really lie below the conduction band, and narrow the gap.", "Magnetism: no moments. Tm's 4f moment is left out, since its 4f electrons are held in the core.", "r²SCAN had relaxed the crystal to 24.34 Å³ per atom.", "Band gap (HSEsol): 3.03 eV, direct, at Γ. On this structure r²SCAN's gap is 2.59 eV, and direct."]}, "run_times": {"this_calculation": ["The learned potential PET-OMat, first guess at the structure, which DFT may not use (40 atoms): 7 s on 4 vCPUs (Intel Xeon).", "Our DFT code, r²SCAN single point, 3 runs (40 atoms): from 16 s (3×3×3 k-mesh, spin-polarised) to 19 s (4×4×4 k-mesh) on 16 vCPUs (AMD EPYC), summing to 52 s.", "Our DFT code, r²SCAN single point (40 atoms, 2×2×2 k-mesh): 9 s on 4 vCPUs (AMD EPYC).", "Our DFT code, r²SCAN relaxation (40 atoms, 3×3×3 k-mesh, 4 steps): 17 s on 16 vCPUs (AMD EPYC).", "Our DFT code, HSEsol relaxation (40 atoms, 2×2×2 k-mesh, 6 steps): 9.3 min on 32 vCPUs (Intel Xeon).", "Our DFT code, r²SCAN single point with band energies, 2 runs (40 atoms, 3×3×3 k-mesh): 10 s (bands at 8 k-points) and 18 s (bands at 2 k-points) on 16 vCPUs.", "Our DFT code, HSEsol single point (40 atoms, 3×3×3 k-mesh): 3.9 min on 32 vCPUs (Intel Xeon).", "Together these used 7.5 vCPU-hours."]}}